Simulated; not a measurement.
{"series": "Two layers of SnSe₂, antiparallel", "what_changes": "the density of added electrons", "about": "These values are gathered from the members' own records, and the series may have further members that aren't given here. A pair of members is compared in the methods that have both. The methods disagree on it if two put it in opposite orders, each by more than any stated margin, and it's otherwise too close to tell if one is within that margin. Signs are counted likewise. A percentage is null where the mean size is within the margin. Agreement between methods doesn't show that they're right.", "quantities": [{"quantity": "the potential's step in the first hollow (AbC AcB), in mV", "methods_and_checks": ["Plane-wave PAW DFT in VASP, for free-standing layers with static nuclei, each in its method's own structure. Each layer's type of structure is assumed, and it may never have been made in that form. A stacking's letters are its planes' sites from the bottom, with capitals for the anions and a space between layers. A step is the electrostatic potential in the vacuum above less that below. With carriers, r²SCAN+rVV10's steps are 38% off those measured in bilayers over one gate, and mostly too high. The atoms are held."], "members": [{"member": "−3×10¹³ electrons/cm²", "r²SCAN+rVV10": 2.3, "LDA": 22.4}, {"member": "−1×10¹³ electrons/cm²", "r²SCAN+rVV10": 8.0, "LDA": 31.9}, {"member": "−0.3×10¹³ electrons/cm²", "r²SCAN+rVV10": 13.1, "LDA": 36.8}, {"member": "0×10¹³ electrons/cm²", "r²SCAN+rVV10": 16.8, "LDA": 39.2}, {"member": "+0.3×10¹³ electrons/cm²", "r²SCAN+rVV10": 10.6, "LDA": 34.7}, {"member": "+1×10¹³ electrons/cm²", "r²SCAN+rVV10": -0.7, "LDA": 24.8}, {"member": "+3×10¹³ electrons/cm²", "r²SCAN+rVV10": -19.7, "LDA": 0.8}], "agreement": {"margin": 0.5, "all methods": {"on_each_member's_sign": {"agree": 5, "disagree": 2}, "on_each_pair's_order": {"agree": 20}}, "LDA against r²SCAN+rVV10": {"on_each_member's_sign": {"agree": 5, "disagree": 2}, "on_each_pair's_order": {"agree": 20}, "mean_difference": 22.9, "mean_absolute_difference_as_percent_of_the_mean_size": 225.0, "mean_absolute_difference_in_changes_between_members_as_percent_of_their_mean_size": 17.1}}}, {"quantity": "the energy of the bridge over the first hollow (AbC AcB), in meV per cell"}]}